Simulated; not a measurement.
{"formula": "CaZnAsF", "space_group": "P4/nmm", "property": "refractive index and optical absorption", "method": {"name": "r²SCAN by independent particles, moved to HSE06's gap, without excitons, local fields, phonons or spin–orbit coupling", "program": "dft", "known_error": "In our tests on 54 crystals with direct gaps over 1.2 eV, it missed the refractive index measured below the gap by 3% on average, while Abbe numbers were about a quarter too high, and absorption near the edge was often only half the measured."}, "notes": ["The onsets share the error of HSE06's gap. In our tests on 150 semiconductors to which it gave 1 to 4 eV, HSE06 missed the measured gap by 0.3 eV on average, and was up to about 1 eV too narrow in ionic ones.", "The remaining notes are on the crystal's structure and ground state.", "The gap in r²SCAN is typically 20 to 30% too narrow, by our tests."], "caution": "Some of these results are doubtful; see the notes after them.", "structure": {"origin_choice": 2, "cell": {"a": 3.972, "c": 8.783}, "sites": [["Ca", "2c", 0.25, 0.25, 0.3562], ["Zn", "2a", 0.75, 0.25, 0], ["As", "2c", 0.25, 0.25, 0.8196], ["F", "2b", 0.75, 0.25, 0.5]], "relaxed_in": "r²SCAN", "starting_structure": "a calculated one from the Alexandria database"}, "values": {"refractive_index_at_long_wavelengths": 2.74, "electronic_permittivity": 7.5, "refractive_index_at_589_nm": 3.01, "refractive_index_at_589_nm_by_polarisation": {"across c": 3.11, "along c": 2.78}, "birefringence_at_long_wavelengths": 0.213, "birefringence_at_589_nm": 0.337, "abbe_number": null, "onset_of_direct_absorption_at_1_per_μm_eV": 2.79, "onset_above_band_gap_eV": 0.86, "onset_of_direct_absorption_at_10_per_μm_eV": 3.27, "direct_absorption_at_589_nm_per_μm": 0.044, "efficiency_of_an_ideal_solar_cell_0.5_μm_thick_by_direct_absorption_percent": 5.4}, "ground_state": {"method": "r²SCAN", "program": "dft", "energy_above_hull_meV_per_atom": 29, "magnetic_order": "none"}, "notes_on_the_results": {"notes": ["Every transition is moved up by 0.44 eV, which makes the least direct gap 1.94 eV, as in HSE06. That is also its band gap.", "The transition across r²SCAN's least direct gap, at Γ, is forbidden or nearly so: its Kane energy 2|p|²/m is under 0.01 eV. The first transition at that point whose mean Kane energy is 1 eV or more lies 0.82 eV higher.", "Direct absorption that is under 1 per μm, but can still matter in a thick piece, begins at the least direct gap of 1.94 eV.", "Some polarisation reaches 1 per μm at 2.77 eV, and at 3.44 eV all of them do, a spread of 0.66 eV. By axis, it is first reached at 2.77 eV across c and 3.44 eV along c.", "Up to 9 eV, the mean ε₂, smoothed, has peaks of 8.9 at 3.6 eV and 23 at 5.2 eV.", "Light of 589 nm lies above the direct gap, so the index there is the real part of a complex one, which we haven't tested and which can change fast with the wavelength. The mean index rises by 0.2569 from 656 to 486 nm, for an Abbe number of 7.8, which doesn't count, since the crystal absorbs at or near those wavelengths.", "Sunlight (AM1.5G) offers 16.1 mA/cm² above the band gap of 1.94 eV, of which a film 500 nm thick on a mirror, with no reflection at its front, absorbs 3.7. With only the radiative loss of a perfect absorber with that gap, a film's efficiency would be 5.4%.", "Spin–orbit coupling, which is left out, narrows the band gap by 0.08 eV, and may move the onsets by as much."]}, "run_times": {"this_property": ["HSE06 single point with band energies (8 atoms, 147 k-points, bands at 1 k-point): 28 s on 16 vCPUs (AMD EPYC).", "r²SCAN single point with independent-particle optics, 2 runs (8 atoms, 128 k-points): 10 s (1 k-point for the optics, 22 empty bands) and 1.9 min (39 empty bands) on 4 vCPUs (AMD EPYC).", "Together these used 16 vCPU-minutes."]}}